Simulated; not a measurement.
{"formula": "SrIn2S4", "space_group": "Fddd", "property": "doping limits", "method": {"name": "r²SCAN+rVV10 supercells of the charged native defects, at one k-point, corrected for their size, and set against HSE06's band edges", "program": "VASP 6.6.1, with our DFT code for the band edges and the permittivity, and pydefect 0.10.1 for the correction", "known_error": "Where two crystals' limits differed by 0.75 eV or more, the one with the lower value had reached the higher measured carrier density in 26 of 26 p-type pairs, mostly against three oxides, and 36 of 47 n-type ones, and in wide gaps the limits can be too hopeful by 0.7 eV or more."}, "notes": ["The limits are from vacancies of Sr, In and S; interstitial Sr, In and S; the antisites S on Sr, S on In, Sr on S, In on S, In on Sr and Sr on In. Of the sites of S, only three were calculated. Net charges are in brackets, with any spin. With its electrons paired, each is taken at its usual charges, or, if it has none, at growing charges of both signs, up to one that is too great for it, and beyond 4 only as far as its ions' full charges lead. Unpaired electrons are tried where one of those states has a level for them. A listed state needn't be the defect's stable one anywhere in the gap, and at a high charge may include carriers that the host traps beside it. The supercell has 56 atoms, and its images lie 12.3 Å apart. There, at one mean-value k-point, away from Γ, VASP relaxed 141 defect structures with PBEsol, and then, with r²SCAN+rVV10, each defect's best at each charge that it held. A relaxation stops, often at its first step in the second functional, once it is predicted to gain under 4 meV more in the first or 8 meV in the second, and that gain is counted. One that runs out of steps may have up to 50 meV left. The size correction (after Kumagai and Oba) uses a static permittivity of 8.1 to 10.9 by axis.", "A limit is the Fermi level at which the first of these native defects costs nothing, and says nothing of whether a dopant dissolves or is shallow.", "The remaining notes are on the crystal's structure and ground state.", "The gap in r²SCAN+rVV10 is typically 20 to 30% too narrow, by our tests."], "values": {"host_band_gap_eV": 3.22, "p_type_limit_above_valence_band_eV": 0.5, "n_type_limit_below_conduction_band_eV": 0.08, "growth_for_these_limits": "the best for each doping", "are_only_lower_bounds": true}, "structure": {"origin_choice": 2, "cell": {"a": 13.066, "b": 20.901, "c": 21.098}, "sites": [["Sr", "8a", 0.125, 0.125, 0.125], ["Sr", "8b", 0.125, 0.125, 0.625], ["Sr", "16f", 0.125, 0.3717, 0.125], ["In", "32h", 0.0911, 0, 0.9464], ["In", "32h", 0.1242, 0.2507, 0.488], ["S", "32h", -0.0011, 0.0895, 0.9997], ["S", "32h", 0.006, 0.0016, 0.1565], ["S", "32h", 0.0014, 0.0888, 0.5], ["S", "32h", 0.0182, -0.0014, 0.6628]], "relaxed_in": "r²SCAN+rVV10", "starting_structure": "a measured one from the Crystallography Open Database"}, "ground_state": {"method": "r²SCAN+rVV10", "program": "our DFT code", "energy_above_hull_meV_per_atom": 0, "magnetic_order": "none"}, "notes_on_the_results": {"notes": ["Aligned by the mean electrostatic potential, HSE06's valence-band top lies 0.39 eV below r²SCAN+rVV10's, and its conduction-band bottom 0.17 eV above r²SCAN+rVV10's, whose gap is 2.66 eV with the supercell's settings. The chemical potentials are bounded by the crystal's competing phases, calculated in our DFT code with r²SCAN+rVV10 at 0 K. Any lower form of its own formula is ignored.", "p-type limit: 0.50 eV, counted from the valence-band top into the gap. With the Fermi level there, interstitial Sr (2+) costs nothing. This is in the growth that favours p-type doping most, with chemical potentials, counted from the elements at 0 K, of −5.21 eV for Sr, −1.93 eV for In and 0.00 eV for S, in equilibrium with elemental S and solid In₂S₃ from the Materials Project.", "In that growth, with the Fermi level at the valence-band top, the formation energies, in the order in which the donors would pin it, are −1.01 eV for interstitial Sr (2+), −0.96 eV for interstitial In (3+), −0.42 eV for the S vacancy (2+), −0.14 eV for interstitial In (2+, spin 1/2), −0.21 eV for Sr on S (4+), 0.42 eV for S on In (2+, spin 1/2), 0.71 eV for S on In (3+), 0.71 eV for In on S (3+), 0.26 eV for In on Sr (+), 0.88 eV for Sr on S (3+, spin 1/2), 1.51 eV for In on S (4+, spin 1/2), 2.36 eV for In on S (5+), 1.28 eV for Sr on S (2+), 1.30 eV for S on Sr (2+), 0.69 eV for interstitial In (+), 1.73 eV for In on S (2+, spin 1/2), 0.94 eV for S on In (+), 1.66 eV for S on Sr (+, spin 1/2), 2.04 eV for the S vacancy (+, spin 1/2), 2.97 eV for In on S (+) and 3.55 eV for Sr on S (+, spin 1/2). Where a defect costs more at a greater charge, by these energies it never takes that charge with the Fermi level in the gap. Interstitial Sr (2+) has 8 S at 3.05 to 3.20 Å, 4 In at 3.37 to 3.67 Å and 2 Sr at 3.63 to 3.70 Å.", "n-type limit: 0.08 eV, counted from the conduction-band bottom into the gap. With the Fermi level there, interstitial S (2−) costs nothing. The mean of this limit and that from DD-RSH-CAM's edge is too near zero to tell whether n-type doping is hindered. This is in the growth that favours n-type doping most, with chemical potentials, counted from the elements at 0 K, of −3.71 eV for Sr, −0.14 eV for In and −1.27 eV for S, in equilibrium with solid SrS from the Materials Project and solid InS from the Materials Project.", "In that growth, with the Fermi level at the conduction-band bottom, the formation energies, in the order in which the acceptors would pin it, are −0.16 eV for interstitial S (2−), −0.09 eV for the Sr vacancy (2−), 0.23 eV for the In vacancy (3−), 0.12 eV for In on Sr (−), 0.56 eV for the S vacancy (2−), 0.47 eV for Sr on In (−), 1.89 eV for In on S (3−), 2.66 eV for In on S (4−, spin 1/2), 1.60 eV for the In vacancy (2−, spin 1/2), 3.29 eV for Sr on S (4−), 3.57 eV for S on Sr (4−), 2.87 eV for Sr on S (3−, spin 1/2), 2.10 eV for S on Sr (2−), 1.31 eV for interstitial S (−, spin 1/2), 3.31 eV for Sr on S (2−), 2.05 eV for In on S (−), 2.22 eV for the Sr vacancy (−, spin 1/2), 3.06 eV for Sr on S (−, spin 1/2) and 3.48 eV for S on Sr (−, spin 1/2). Where a defect costs more at a greater charge, by these energies it never takes that charge with the Fermi level in the gap. For a lower form of Sr on S (4−) there is only a rough estimate from PBEsol, by which it would pin the Fermi level later. Interstitial S (2−) has 3 In at 2.62 to 2.83 Å and 2 Sr at 2.99 to 3.11 Å.", "HSE06 often falls short in a gap this wide. DD-RSH-CAM, a hybrid whose exact exchange follows the crystal's screening in r²SCAN, puts the band edges 3.8 eV apart, by our DFT code and without spin–orbit coupling. With its edges in place of HSE06's, the same defects would give a p-type limit of 0.85 eV and an n-type limit of 0.34 eV. In our tests on four oxides and nitrides, published n-type limits lay within about 0.2 eV of DD-RSH-CAM's, and three p-type ones between the two hybrids'.", "S on Sr (4+), S on Sr (3+) and In on Sr (2+) are left out, since each doesn't hold that charge here, and takes electrons from the valence band or from distant atoms. S on Sr (3−) and In on S (2−) are left out, since each doesn't hold that charge here, and gives electrons to the conduction band or to distant atoms. The S vacancy (−) is left out, since it gave no energy, so a limit may in truth lie deeper in the gap. Whether a defect holds a charge was tested only in PBEsol or r²SCAN, so a state that is left out might be held with the Fermi level between r²SCAN's band edge and HSE06's. The n-type limit lies beyond r²SCAN's own band edge, so such a state could pin the Fermi level sooner."]}, "run_times": {"this_property": ["Our DFT code, r²SCAN single point, 2 runs (56 atoms): 15 s (2×2×2 k-mesh) and 24 s (3×3×3 k-mesh) on 16 vCPUs (AMD EPYC).", "Our DFT code, r²SCAN single point with band energies, 2 runs (56 atoms, 2×2×2 k-mesh): 33 s (bands at 11 k-points) and 68 s (bands at 36 k-points) on 16 vCPUs (AMD EPYC).", "Our DFT code, HSE06 single point with band energies (56 atoms, 4 k-points, bands at 2 k-points): 4.2 min on 32 vCPUs (AMD EPYC).", "Our DFT code, r²SCAN single point with band energies (56 atoms, 3×3×3 k-mesh, bands at 4 k-points): 26 s on 16 vCPUs (AMD EPYC).", "Our DFT code, r²SCAN DFPT Γ-point phonons, permittivity and Born charges with their ground state (56 atoms, 16 k-points, further k-points of its own for the field's response): 10 min on 16 vCPUs (AMD EPYC).", "pydefect, finite-size charge corrections, 181 runs: 2 to 5 s each on 4 vCPUs, summing to 7.5 min.", "Our DFT code, r²SCAN DFPT permittivity and Born charges with their ground state (56 atoms, 16 k-points, further k-points of its own for the field's response): 1.8 min on 16 vCPUs (AMD EPYC).", "Our DFT code, RPA@r²SCAN dielectric matrix at one q-point with its ground state (56 atoms, 1 k-point, 6,009 empty bands, 100 eV screening cutoff): 19 min on 16 vCPUs (Intel Xeon).", "Our DFT code, DD-RSH-CAM single point (56 atoms, 4 k-points): 13 min on 32 vCPUs (AMD EPYC).", "Our DFT code, DD-RSH-CAM's screened stand-in single point with band energies (56 atoms, 4 k-points, bands at 2 k-points): 9.1 min on 32 vCPUs (AMD EPYC).", "Its runs, timed or not, include those on the perfect crystal, and any on an element, but not those behind its hull of competing phases."]}}